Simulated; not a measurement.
{"material": "amorphous Sb₃₆Ge₃₄Te₃₀", "family": "selector and phase-change alloys", "design": {"base": "Ge", "second": "Sb", "second_percent": 36, "third": "Te", "third_percent": 30, "fourth": null, "fourth_percent": 0}, "nominal_atomic_percent": {"Ge": 34.0, "Sb": 36.0, "Te": 30.0}, "method": "One cell of this glass, which learned potentials quenched from the melt and DFT then relaxed. One cell's values scatter about the glass's. The melts were cooled under a load, which was chosen to bring six trial glasses near their measured densities. So fast a quench leaves more disorder than a real glass has, and the composition may really crystallise or unmix. VASP then calculated the cells in r²SCAN+rVV10 at one k-point, without spin. A cell counts as relaxed if no force is over 0.15 eV/Å. A learned potential proposes how the ions follow a strain or a field, and directions in which it slides are pinned. That can leave one cell's modulus a fifth too high. The moduli are Voigt's averages, an upper bound. Neighbours are counted within 0.4 Å of the sum of their covalent radii but not across four-membered rings, and their means are over the atoms. The mean bond length averages each kind of bond's median. The formation energy is from the elements' crystals and molecules, whose runs had their own cutoff and k-meshes, with no correction. The electrons' responses are plain r²SCAN's. The spectrum is of independent electrons on a finer mesh, with the empty bands raised by HSE06's shift. Tauc's line is fitted where α is 100,000 to 400,000 per cm. The index is at 1550 nm, from that spectrum alone. The index leaves out the defects' absorption, below the Tauc gap or under 0.25 eV in r²SCAN. A nearly gapless cell's index can be a fifth from the others'.", "check_against_measurements": {"summary": "Against measurements on chalcogenide films and glasses, this method's mean error, and its root-mean-square error in a change, were: density 3% low and 4% (32 cases, and 1 with no value); Young's modulus 14% low and 20% (32 cases); index 7% high and 11% (18 cases); dielectric constant κ 4% high and 24% (8 cases, and 2 with no value); Tauc gap 22% low and 29% (27 cases). Over amorphous materials of all sorts, they were 1% high and 2% for 50 bond lengths, and 1% high and 13% for 53 coordination numbers. Between like materials the Tauc gap did no better than predicting no change. There were too few cases to judge dielectric constant κ. No formation energy or thermal conductivity was compared.", "properties": {"density": {"bar": "met", "least_change_taken_as_resolved": "10%"}, "Young's modulus": {"bar": "missed, with an error in a change of 20%, against a bar of 13% and 44% for predicting no change", "least_change_taken_as_resolved": "22%"}, "refractive index": {"bar": "missed, with an error in a change of 11%, against a bar of 3.5% and 22% for predicting no change", "least_change_taken_as_resolved": "13%"}, "mean bond length": {"bar": "missed, with an error in a change of 2.7% among films, against a bar of 2% and 22% for predicting no change", "least_change_taken_as_resolved": "4%"}, "mean coordination number": {"bar": "missed, with an error in a change of 13% (15% among films), against a bar of 10% and 69% for predicting no change", "least_change_taken_as_resolved": "17%"}}, "failed": {"Tauc gap, between like materials": "an error in a change of 29%, against a bar of 9% and 24% for predicting no change"}}, "atoms_in_the_cell": {"Ge": 34, "Sb": 36, "Te": 30}, "density_g_per_cm3": 5.762, "youngs_modulus_gpa": 35.484, "mean_coordination": 3.12, "mean_bond_length_angstrom": 2.713, "formation_energy_ev_per_atom": 0.093, "refractive_index": 5.225, "bulk_modulus_gpa": 25.797, "shear_modulus_gpa": 13.962, "hse06_gap_between_levels_at_gamma_ev": 0.346, "failures": ["It gave no response to a field. Its gap in r²SCAN is under 0.25 eV, which is too narrow for a finite field."], "structure_from_the_learned_potential": {"cubic_cell_side_angstrom": 14.49, "positions_angstrom": {"Ge": [[6.716, 0.52, 1.782], [1.313, 5.367, 7.775], [3.929, 2.753, 10.822], [2.531, 6.456, 0.571], [13.216, 7.786, 10.049], [10.733, 2.491, 8.534], [2.12, 8.923, 1.154], [2.449, 10.287, 11.661], [10.872, 12.791, 3.278], [14.17, 4.066, 2.894], [7.852, 10.681, 8.029], [14.408, 12.743, 13.22], [3.845, 5.265, 7.927], [10.581, 10.392, 2.815], [13.169, 1.692, 2.368], [5.121, 6.861, 3.83], [8.708, 6.346, 13.296], [0.999, 1.589, 8.516], [0.924, 5.041, 11.546], [5.185, 4.724, 9.951], [10.744, 13.026, 8.733], [12.473, 13.791, 7.075], [12.398, 12.208, 5.161], [3.359, 10.373, 13.95], [0.943, 6.768, 9.812], [7.677, 3.485, 0.508], [12.174, 1.756, 6.668], [6.904, 9.739, 1.472], [13.573, 5.258, 13.167], [10.622, 4.156, 3.615], [4.93, 13.156, 12.168], [12.546, 13.743, 1.552], [3.491, 1.592, 8.649], [0.056, 10.635, 11.944]], "Sb": [[2.549, 1.313, 2.959], [0.092, 9.123, 6.653], [7.665, 7.107, 2.763], [4.534, 0.391, 4.951], [0.102, 13.561, 8.682], [1.841, 12.797, 6.533], [2.984, 12.668, 10.479], [1.804, 14.463, 12.547], [10.363, 7.145, 0.787], [0.023, 10.767, 4.249], [9.668, 9.003, 9.118], [3.594, 13.03, 14.441], [14.253, 2.811, 10.652], [4.813, 7.337, 6.533], [0.111, 3.062, 6.509], [8.369, 12.934, 4.58], [12.692, 2.73, 13.373], [11.969, 7.286, 12.459], [10.822, 11.162, 10.69], [5.83, 9.51, 13.501], [4.741, 6.535, 11.847], [3.143, 8.235, 10.05], [3.032, 4.623, 13.066], [6.671, 12.355, 2.294], [7.247, 1.185, 4.305], [7.815, 5.107, 9.466], [5.599, 1.2, 12.157], [11.788, 4.383, 10.093], [6.933, 11.5, 11.728], [5.161, 2.163, 0.35], [8.233, 0.991, 11.054], [13.359, 10.425, 9.584], [4.008, 4.973, 2.303], [4.283, 13.666, 7.813], [9.554, 8.814, 4.755], [2.1, 3.885, 4.128]], "Te": [[4.531, 3.058, 6.722], [8.71, 3.683, 12.447], [4.108, 9.103, 2.986], [8.546, 13.653, 13.222], [10.902, 4.116, 1.017], [14.413, 6.031, 1.089], [11.284, 0.628, 10.314], [9.511, 10.042, 0.447], [12.64, 5.417, 4.629], [5.661, 10.398, 9.405], [1.416, 6.853, 5.564], [2.554, 10.235, 7.436], [0.188, 0.463, 4.295], [6.438, 6.181, 0.233], [7.972, 7.919, 11.274], [8.227, 13.326, 8.05], [7.081, 10.066, 5.555], [11.135, 10.342, 6.602], [4.332, 12.313, 3.836], [9.125, 0.93, 0.889], [8.149, 4.648, 4.146], [11.956, 13.511, 13.475], [7.523, 6.909, 7.29], [12.0, 6.414, 8.179], [10.84, 1.644, 4.415], [0.311, 12.304, 1.293], [12.732, 8.919, 3.029], [0.57, 2.015, 0.285], [8.19, 2.614, 7.992], [13.578, 9.131, 13.82]]}}, "structure_relaxed_by_dft": {"cubic_cell_side_angstrom": 14.546, "positions_angstrom": {"Ge": [[6.747, 0.673, 1.828], [1.313, 5.373, 7.811], [3.893, 2.795, 10.789], [2.521, 6.43, 0.547], [13.328, 7.851, 10.102], [10.806, 2.502, 8.489], [2.073, 8.943, 1.097], [2.514, 10.212, 11.743], [10.897, 12.914, 3.311], [14.228, 4.028, 2.885], [7.888, 10.706, 8.101], [0.012, 12.722, 13.264], [3.86, 5.259, 7.92], [10.624, 10.493, 2.848], [13.265, 1.633, 2.294], [5.107, 6.885, 3.819], [8.908, 6.374, 13.351], [0.955, 1.62, 8.595], [0.881, 5.077, 11.589], [5.238, 4.731, 9.92], [10.755, 13.121, 8.818], [12.522, 13.803, 7.161], [12.435, 12.281, 5.192], [3.386, 10.453, 14.045], [1.015, 6.819, 9.854], [7.723, 3.549, 0.448], [12.245, 1.682, 6.636], [7.02, 9.83, 1.416], [13.583, 5.309, 13.227], [10.655, 4.123, 3.713], [4.974, 13.197, 12.179], [12.673, 13.698, 1.539], [3.465, 1.56, 8.673], [0.112, 10.599, 11.989]], "Sb": [[2.599, 1.382, 2.923], [14.541, 9.106, 6.621], [7.739, 7.095, 2.819], [4.404, 0.22, 4.964], [0.025, 13.655, 8.89], [1.733, 12.838, 6.729], [2.98, 12.656, 10.551], [1.865, 14.513, 12.628], [10.475, 7.153, 0.894], [0.028, 10.861, 4.293], [9.748, 9.029, 9.216], [3.681, 13.119, 14.492], [14.189, 2.874, 10.674], [4.815, 7.343, 6.519], [0.112, 3.016, 6.482], [8.313, 12.93, 4.505], [12.721, 2.745, 13.415], [11.948, 7.289, 12.439], [10.841, 11.221, 10.75], [5.842, 9.563, 13.541], [4.824, 6.443, 11.934], [3.281, 8.161, 10.168], [2.998, 4.564, 13.081], [6.635, 12.483, 2.144], [7.101, 1.108, 4.471], [7.882, 5.127, 9.4], [5.564, 1.236, 12.136], [11.734, 4.473, 10.05], [6.993, 11.527, 11.763], [5.19, 2.302, 0.255], [8.224, 1.027, 11.17], [13.414, 10.496, 9.646], [4.048, 4.983, 2.271], [4.23, 13.622, 7.966], [9.664, 8.874, 4.775], [2.113, 3.944, 4.121]], "Te": [[4.476, 3.031, 6.702], [8.723, 3.676, 12.407], [3.718, 9.045, 3.156], [8.573, 13.761, 13.307], [11.009, 4.197, 1.097], [14.452, 6.056, 1.135], [11.306, 0.677, 10.362], [9.556, 10.126, 0.481], [12.761, 5.373, 4.716], [5.7, 10.378, 9.495], [1.404, 6.874, 5.562], [2.395, 10.236, 7.564], [0.251, 0.455, 4.247], [6.596, 6.351, 0.289], [8.086, 8.14, 11.448], [8.237, 13.371, 8.119], [7.168, 10.144, 5.558], [11.15, 10.414, 6.636], [4.352, 12.203, 3.783], [9.204, 1.072, 0.875], [8.099, 4.556, 4.047], [12.087, 13.474, 13.523], [7.547, 6.973, 7.258], [12.245, 6.455, 8.124], [10.854, 1.541, 4.399], [0.438, 12.345, 1.312], [12.834, 9.032, 3.003], [0.609, 2.033, 0.212], [8.263, 2.691, 7.911], [13.429, 9.24, 13.848]]}}, "run_times": ["melt and quench on a learned NEP in LAMMPS, and an anneal on PET-MAD-S 1.6, 6 runs (100 atoms): 1,065 to 1,153 s each on 4 vCPUs (AMD EPYC).", "r²SCAN+rVV10 relaxation in VASP, 6 runs (100 atoms): 576 to 2,291 s each on 16 vCPUs (AMD EPYC).", "r²SCAN response to a field in VASP, with no result, 3 runs: 60 to 96 s each on 16 vCPUs (AMD EPYC, Intel Xeon).", "r²SCAN+rVV10 elastic constants in VASP, 6 runs (100 atoms): 758 to 3,307 s each on 16 vCPUs (AMD EPYC, Intel Xeon).", "HSE06 levels in VASP, 4 runs (100 atoms): 146 to 217 s each on 16 vCPUs (AMD EPYC, Intel Xeon).", "r²SCAN optical spectrum in VASP, 4 runs (100 atoms): 316 to 713 s each on 16 vCPUs (AMD EPYC, Intel Xeon).", "r²SCAN response to a field in VASP (100 atoms): 1,866 s on 16 vCPUs (Intel Xeon).", "r²SCAN+rVV10 force constants in VASP (100 atoms): 480 s on 16 vCPUs (Intel Xeon)."]}